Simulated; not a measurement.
{"formula": "YBiSn2O7", "space_group": "Imma", "property": "Seebeck coefficient against doping and temperature", "of": {"carriers": "holes"}, "method": {"name": "Boltzmann equation at a constant relaxation time, on HSE06's bands with spin–orbit coupling, as our own script fitted them to its levels and r²SCAN's", "program": "The DFT code and BoltzTraP2 26.3.1", "known_error": "In our only tests with gaps over 1 eV in r²SCAN, on three oxides and TiCoSb, whose gaps reach 2.2 eV, it fell short of all 14 measured coefficients, typically by a third."}, "notes": ["BoltzTraP2 interpolated the bands from 143 k-points that symmetry leaves distinct, and misses further points near the edges by about 1 meV.", "Each mass is that of one parabolic band with as many holes and the same conductivity or Seebeck coefficient.", "The values without an axis are for grains of all orientations side by side.", "While one sign of carrier conducts, the coefficient depends on how the relaxation time changes with energy, and not on its length. The second set of values has scattering in proportion to the density of states, which in doped crystals missed measurements by more, nearly always falling short, and sometimes had the wrong sign.", "Doping only moves the Fermi level in the static crystal's bands, which is crude at 10²¹ per cm³. Phonon drag and polarons are left out, and whether the crystal can be so doped or so heated isn't calculated.", "The remaining notes are on the crystal's structure and ground state.", "With spin–orbit coupling a gap in r²SCAN is usually too narrow, so it needn't be nearer the real one than the gap without."], "caution": "Some of these results are doubtful; see the notes after them.", "values": {"net_doping_per_cm3": [1e+18, 1e+19, 1e+20, 1e+21], "seebeck_coefficient_microvolt_per_K": {"300 K": [533, 336, 155, 50], "600 K": [634, 437, 246, 107], "900 K": [706, 508, 314, 150]}, "seebeck_coefficient_with_scattering_by_density_of_states_microvolt_per_K": {"300 K": [476, 281, 107, -3], "600 K": [565, 368, 177, 22], "900 K": [623, 425, 230, 61]}, "seebeck_coefficient_by_axis_microvolt_per_K": {"a": {"300 K": [534, 337, 157, 49], "600 K": [634, 437, 246, 100], "900 K": [701, 504, 309, 142]}, "b": {"300 K": [537, 341, 161, 65], "600 K": [652, 455, 266, 139], "900 K": [737, 539, 346, 184]}, "c": {"300 K": [531, 334, 153, 44], "600 K": [628, 430, 239, 96], "900 K": [694, 497, 302, 137]}}, "conductivity_over_relaxation_time_1e18_per_ohm_m_s": {"300 K": [0.022, 0.22, 2.1, 15], "600 K": [0.018, 0.18, 1.8, 13], "900 K": [0.015, 0.15, 1.4, 12]}, "conductivity_over_relaxation_time_by_axis_1e18_per_ohm_m_s": {"a": {"300 K": [0.017, 0.17, 1.6, 12], "600 K": [0.015, 0.15, 1.4, 11], "900 K": [0.012, 0.12, 1.2, 9.1]}, "b": {"300 K": [0.012, 0.12, 1.1, 9.5], "600 K": [0.011, 0.11, 1.0, 9.4], "900 K": [0.0097, 0.097, 0.96, 8.9]}, "c": {"300 K": [0.036, 0.36, 3.4, 23], "600 K": [0.03, 0.3, 2.8, 20], "900 K": [0.023, 0.23, 2.2, 17]}}, "fermi_level_below_the_valence_band_top_eV": {"300 K": [-0.1, -0.03, 0.04, 0.21], "600 K": [-0.25, -0.13, 0.0, 0.18], "900 K": [-0.44, -0.26, -0.08, 0.14]}, "conductivity_mass_in_electron_masses": {"300 K": [1.3, 1.3, 1.4, 1.9], "600 K": [1.5, 1.5, 1.6, 2.1], "900 K": [1.9, 1.9, 2.0, 2.4]}, "seebeck_mass_in_electron_masses": {"300 K": [1.4, 1.4, 1.4, 1.7], "600 K": [1.5, 1.5, 1.5, 2.0], "900 K": [1.7, 1.7, 1.8, 2.0]}, "highest_power_factor_over_relaxation_time_1e10_W_per_m_K2_s": {"300 K": 5.0, "600 K": 15, "900 K": 26}, "doping_at_that_power_factor_per_cm3": {"300 K": 1e+20, "600 K": 1e+21, "900 K": 1e+21}, "seebeck_coefficient_at_that_power_factor_microvolt_per_K": {"300 K": 138, "600 K": 107, "900 K": 150}, "gap_of_these_bands_eV": 3.67}, "structure": {"cell": {"a": 7.397, "b": 7.455, "c": 10.526}, "sites": [["Y", "4a", 0, 0, 0], ["Bi", "4c", 0.25, 0.25, 0.25], ["Sn", "4b", 0, 0, 0.5], ["Sn", "4d", 0.25, 0.25, 0.75], ["O", "4e", 0, 0.25, 0.1158], ["O", "4e", 0, 0.25, 0.4172], ["O", "4e", 0, 0.25, 0.8344], ["O", "16j", 0.2123, 0.0432, 0.6226]], "relaxed_in": "r²SCAN", "starting_structure": "a calculated one from the Materials Project"}, "ground_state": {"method": "r²SCAN", "program": "dft", "energy_above_hull_meV_per_atom": 9, "magnetic_order": "none"}, "notes_on_the_results": {"notes": ["The bands are r²SCAN's, corrected by a fit to HSE06's own levels at 36 k-points. Near the edges the fit misses a point that is left out of it by about 4 meV, on average.", "The bands have a gap of 3.67 eV, against a gap of 2.99 eV in r²SCAN with spin–orbit coupling.", "Within 0.3 eV of their top, the valence bands have maxima at the zone-boundary point k = (0, 0, 1) (one valley). Here k is in the reciprocal axes of the conventional cell. Valleys with a barrier of under 15 meV between them count as one.", "The highest power factor is sought among the dopings of 10¹⁷ to 10²¹ per cm³ that give the coefficient the carriers' own sign, and leave the Fermi level within 0.5 eV of the gap. At 600 and 900 K it is still rising at one of those limits.", "The remaining notes are on the crystal's structure and ground state.", "Without spin–orbit coupling, a wide gap in r²SCAN of an oxide of Bi is typically within about 10% of the measured edge of absorption."]}, "run_times": {"this_property": ["r²SCAN+SOC single point with band energies, 7 runs (22 atoms, 3×3×3 k-mesh): from 10 s (bands at 4 k-points) to 31 s (bands at 56 k-points) on 16 vCPUs (AMD EPYC), summing to 2.2 min.", "Gaussian-process model of a hybrid's correction to the bands, 3 runs: 1 to 2 s each on 4 vCPUs (AMD EPYC), summing to 4 s.", "HSE06+SOC single point with band energies, 4 runs (22 atoms, 16 k-points, light settings): from 62 s (bands at 6 k-points) to 2.1 min (bands at 9 k-points) on 32 vCPUs, summing to 5.9 min.", "BoltzTraP2, band interpolation and Boltzmann transport (22 atoms, 11 bands, 143 irreducible k-points): 6 s on 4 vCPUs (AMD EPYC).", "BoltzTraP2, band interpolation and search for valleys (22 atoms, 11 bands, 143 irreducible k-points): 2 s on 4 vCPUs (AMD EPYC).", "Together these used 3.7 vCPU-hours."]}}